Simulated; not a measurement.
{"property": "binding energies and charge levels of a defect pair", "host": "β-Si₃N₄", "formula": "Si3N4", "space_group": "P6_3/m", "defect": "Si on a site of N next to Si on a site of N", "symbol": "Si_N–Si_N", "method": "The defects' values and the gaps are calculated by DFT, and not measured. The main ones are the hybrid HSE06's, with PBE0's and r²SCAN's beside them where those were obtained. The program is the DFT code, a plane-wave PAW code, at 420 eV, with one mean-value k-point in each supercell. In every functional the cell is held at r²SCAN's lattice, and the host's sites and the distances between them are r²SCAN's. At each charge r²SCAN relaxed many starts in the small cell (sites, bonds made or broken, spins and random moves), and the best of those in the main cell. HSE06 then relaxed the best few at the charges that might be stable, with further starts where a carrier might settle on one atom. PBE0, whose gap is wider, relaxed HSE06's lowest states again. Charged cells have Kumagai and Oba's correction (Phys. Rev. B 89, 195205), by our own code, with the static permittivity. Band edges are the perfect crystal's in the same functional, a hybrid's from a coarse mesh plus r²SCAN's change to a fine one, and they aren't shifted to the measured gap. As a check of the size, r²SCAN's lowest structures were relaxed again in the large cell. There is no spin–orbit coupling, dispersion term or vibrational energy. Each run's spin is collinear and fixed. Open shells with no net spin were tried only on dangling bonds in a covalent crystal, or where some moments had turned over by themselves. Holes on separate anions were mostly tried only with parallel spins, so their net spin is undecided.", "known_error": "Against 60 measured levels of pairs, most of them in Si and none a deep one in an oxide, this method's HSE06 missed by 0.09 eV on average and by at most 0.42, so close levels or spins may be in the wrong order, and 14 of the 60 came out metastable or at or beyond a band's edge. Against 18 measured binding energies HSE06 missed by 0.21 eV on average and by at most 0.74, nearly always binding too strongly. Other functionals' values weren't checked against measurements. Levels in wide-gap oxides and nitrides are probably less sure, since they move with the share of exact exchange. The large cell moved about 95% of r²SCAN's levels and bindings by 0.09 eV or less, though it tends to move a layered host's further. Searching 61 defects again, with three times the random moves, found a lower state in HSE06 for 5 of them, by 0.2 to 0.5 eV, and at 7 of 183 stable charges.", "definitions": "The two parts are nearest neighbours of their kinds of site, and an interstitial lies beside its partner or on an atom beside it. A binding energy is the separate parts' energy less the pair's, so it's positive where they attract. At a fixed charge the parts share it in the cheapest way that their counted states allow, which may leave a hole (h⁺) or an electron (e⁻) to the crystal. At a given Fermi level each has its own stable charge, and electrons come and go at that level. A neutral defect is the lowest of its neutral state and its charged ones with their carriers given to the crystal, at the band's edge or self-trapped. Each charge has the lowest sites, shape and spin that were found for it, so a level may join states on unlike sites. Levels are thermodynamic. Stable charges, structures and unlabelled values are HSE06's. A level at or just beyond an edge is of a localised state, and may lie inside the real gap, above all where HSE06's is too narrow. Another functional's values are for the same charges, from its own valence band, and may lie outside its own gap. They're left out where no such state was obtained in it, or its lowest isn't counted. A state isn't counted if a carrier has over 30% of its weight spread on the far half of the atoms, so shallow, hydrogen-like levels are missing, and such a donor or acceptor shows as charged across the gap. Nor is one in which the host breaks down at an extreme charge, by joining its anions with more holes than the parts bring or by further atoms leaving their sites, though most that have a milder charge's shape do count, as do most pairs with v_O at +2. Such states weren't searched in full. A state's energy is its cell's less the perfect cell's, with its electrons exchanged at the valence band's top and no reservoir for its atoms. Its nearest atoms are in Å from its middle. An atom's moment is the spin in its share of the cell, which can be a neighbour's dangling bond's. A small v is a vacancy.", "notes_with_values_in_HSE06_unless_they_name_another_method": ["Some of these results are doubtful; see the notes after them."], "band_gap_eV": {"HSE06": 5.78, "PBE0": 6.54, "r2SCAN": 4.99}, "binding_energies": {"at_fixed_charge": [{"reaction": "Si_N(+1) + Si_N(+1) → Si_N–Si_N(+2)", "binding_eV": {"HSE06": -0.24, "PBE0": -0.24, "r2SCAN": -0.24, "r2SCAN_in_the_large_cell": -0.33}}, {"reaction": "Si_N(-1) + Si_N(+1) → Si_N–Si_N(0)", "binding_eV": {"HSE06": 3.83, "PBE0": 3.84, "r2SCAN": 3.85, "r2SCAN_in_the_large_cell": 3.8}}, {"reaction": "Si_N(-1) + Si_N(-1) → Si_N–Si_N(-2)", "binding_eV": {"HSE06": 0.36, "PBE0": 0.35, "r2SCAN": 0.36, "r2SCAN_in_the_large_cell": 0.38}}, {"reaction": "Si_N(-1) + Si_N(-1) + 2 e⁻ → Si_N–Si_N(-4)", "binding_eV": {"HSE06": 0.96}}], "by_fermi_level_in_HSE06": [{"fermi_level": "the valence band's top", "reaction": "Si_N(+2) + Si_N(+2) + 2 e⁻ → Si_N–Si_N(+2)", "doubt": "Undecided, since in HSE06 it would move by -0.5 eV with the rearranged states that aren't counted.", "binding_eV": {"HSE06": -0.69}}, {"fermi_level": "mid-gap", "reaction": "Si_N(+1) + Si_N(+1) + 2 e⁻ → Si_N–Si_N(0)", "binding_eV": {"HSE06": 3.14}}, {"fermi_level": "the conduction band's bottom", "reaction": "Si_N(-1) + Si_N(-1) + 2 e⁻ → Si_N–Si_N(-4)", "binding_eV": {"HSE06": 0.96}}], "between_neutral_defects_in_HSE06": {"binding_eV": {"HSE06": 4.71}, "with_their_carriers_in_the_crystal": []}}, "stable_charges_in_HSE06": [2, 0, -2, -4], "charge_transition_levels": [{"transition": "(+2/0)", "above_valence_band_eV": {"HSE06": 1.2, "PBE0": 1.58, "r2SCAN": 0.52, "r2SCAN_in_the_large_cell": 0.51}, "below_conduction_band_in_HSE06_eV": 4.58}, {"transition": "(0/-2)", "above_valence_band_eV": {"HSE06": 4.97, "PBE0": 5.36, "r2SCAN": 4.31, "r2SCAN_in_the_large_cell": 4.28}, "below_conduction_band_in_HSE06_eV": 0.81}, {"transition": "(-2/-4)", "above_valence_band_eV": {"HSE06": 5.47, "PBE0": 5.87, "r2SCAN": 4.87, "r2SCAN_in_the_large_cell": 4.82}, "below_conduction_band_in_HSE06_eV": 0.3}], "levels_of_metastable_charges_between": [{"transition": "(+2/+1)", "above_valence_band_eV": {"HSE06": 1.54, "r2SCAN": 0.71}, "below_conduction_band_in_HSE06_eV": 4.24}, {"transition": "(+1/0)", "above_valence_band_eV": {"HSE06": 0.86, "r2SCAN": 0.34}, "below_conduction_band_in_HSE06_eV": 4.91}, {"transition": "(0/-1)", "above_valence_band_eV": {"HSE06": 5.39, "r2SCAN": 4.69}, "below_conduction_band_in_HSE06_eV": 0.38}, {"transition": "(-1/-2)", "above_valence_band_eV": {"HSE06": 4.55, "r2SCAN": 3.94}, "below_conduction_band_in_HSE06_eV": 1.23}, {"transition": "(-3/-4)", "above_valence_band_eV": {"HSE06": 5.03, "r2SCAN": 4.5}, "below_conduction_band_in_HSE06_eV": 0.74}], "parts_alone": {"Si_N": {"stable_charges_in_HSE06": [2, 1, -1], "charge_transition_levels": [{"transition": "(+2/+1)", "above_valence_band_eV": {"HSE06": 0.22, "PBE0": 0.59, "r2SCAN": -0.24, "r2SCAN_in_the_large_cell": -0.23}, "below_conduction_band_in_HSE06_eV": 5.55}, {"transition": "(+1/-1)", "above_valence_band_eV": {"HSE06": 3.23, "PBE0": 3.62, "r2SCAN": 2.57, "r2SCAN_in_the_large_cell": 2.58}, "below_conduction_band_in_HSE06_eV": 2.54}], "levels_of_metastable_charges_between": [{"transition": "(+1/0)", "above_valence_band_eV": {"HSE06": 3.68, "PBE0": 4.06, "r2SCAN": 2.96, "r2SCAN_in_the_large_cell": 2.99}, "below_conduction_band_in_HSE06_eV": 2.1}, {"transition": "(0/-1)", "above_valence_band_eV": {"HSE06": 2.79, "PBE0": 3.18, "r2SCAN": 2.18, "r2SCAN_in_the_large_cell": 2.16}, "below_conduction_band_in_HSE06_eV": 2.99}]}}, "states": [{"method": "HSE06", "charge": 4, "stable_for_fermi_levels_eV": null, "net_spin_μB": 2, "structure": "One Si lies 0.59 Å from a 3-fold site of N, with 1 N at 1.88 Å and 3 Si at 2.21 to 2.35 Å. One Si lies 0.60 Å from a 3-fold site of N, with 1 N at 1.88 Å and 3 Si at 2.22 to 2.35 Å. Those two atoms are 4.10 Å apart. Its largest moments, in μB, are 0.32 on Si, 0.32 on Si, 0.16 on Si and 0.16 on Si.", "energy_eV": {"HSE06": -495.526}, "of_which_Kumagai_Oba_correction_eV": 3.622}, {"method": "HSE06", "charge": 3, "stable_for_fermi_levels_eV": null, "net_spin_μB": 1, "structure": "One Si lies 0.57 Å from a 3-fold site of N, with 1 N at 1.89 Å and 3 Si at 2.22 to 2.35 Å. One Si lies 0.52 Å from a 3-fold site of N, with 1 N at 1.94 Å and 3 Si at 2.19 to 2.20 Å. Those two atoms are 4.00 Å apart. Its largest moments, in μB, are 0.32 on Si and 0.16 on Si.", "energy_eV": {"HSE06": -496.098}, "of_which_Kumagai_Oba_correction_eV": 2.127}, {"method": "HSE06", "charge": 2, "stable_for_fermi_levels_eV": [0.0, 1.2], "net_spin_μB": 0, "structure": "One Si lies 0.50 Å from a 3-fold site of N, with 1 N at 1.95 Å and 3 Si at 2.20 Å. One Si lies 0.50 Å from a 3-fold site of N, with 1 N at 1.95 Å and 3 Si at 2.20 Å. Those two atoms are 3.91 Å apart.", "energy_eV": {"HSE06": -496.319}, "of_which_Kumagai_Oba_correction_eV": 1.01, "nearest_atoms": ["Si 0.00 0.00 1.95", "Si 0.00 0.00 -1.95", "N 0.00 0.00 3.90", "N 0.00 0.00 -3.90", "Si -0.19 -2.14 1.46", "Si -1.75 1.23 1.46", "Si 1.95 0.90 1.46", "Si -0.19 -2.14 -1.46", "Si 1.95 0.90 -1.46", "Si -1.76 1.23 -1.46"], "next_state_found": {"method": "HSE06", "higher_by_eV": {"HSE06": 0.13}, "net_spin_μB": 0, "structure": "One Si lies between the sites, with 3 N at 1.74 to 1.89 Å and 1 Si at 2.15 Å. One Si lies 0.40 Å from a 3-fold site of N, with 4 Si at 2.15 to 2.27 Å. One Si lies 0.61 Å from a 3-fold site of N, with 1 N at 1.92 Å and 3 Si at 2.21 to 2.27 Å. A 4-fold site of Si is empty, 1.33 Å from the Si, 1.47 Å from the Si and 1.66 Å from the Si."}}, {"method": "HSE06", "charge": 1, "stable_for_fermi_levels_eV": null, "net_spin_μB": 1, "structure": "One Si lies on a 3-fold site of N, with 4 Si at 2.20 to 2.43 Å. One Si lies on a 3-fold site of N, with 4 Si at 2.20 to 2.43 Å. Those two atoms are 2.43 Å apart. Its largest moments, in μB, are 0.33 on Si and 0.31 on Si.", "energy_eV": {"HSE06": -494.783}, "of_which_Kumagai_Oba_correction_eV": 0.333}, {"method": "HSE06", "charge": 0, "stable_for_fermi_levels_eV": [1.2, 4.97], "net_spin_μB": 0, "structure": "One Si lies 0.32 Å from a 3-fold site of N, with 4 Si at 2.17 to 2.25 Å. One Si lies 0.33 Å from a 3-fold site of N, with 4 Si at 2.17 to 2.25 Å. Those two atoms are 2.25 Å apart.", "energy_eV": {"HSE06": -493.921}, "of_which_Kumagai_Oba_correction_eV": 0, "nearest_atoms": ["Si 0.00 0.00 1.13", "Si 0.00 0.00 -1.13", "Si -0.21 -2.14 1.43", "Si -1.75 1.26 1.43", "Si 1.96 0.88 1.43", "Si -1.75 1.26 -1.43", "Si 1.96 0.89 -1.43", "Si -0.21 -2.14 -1.43"]}, {"method": "HSE06", "charge": -1, "stable_for_fermi_levels_eV": null, "net_spin_μB": 1, "structure": "One Si lies 0.34 Å from a 3-fold site of N, with 4 Si at 2.17 to 2.25 Å. One Si lies 0.35 Å from a 3-fold site of N, with 4 Si at 2.17 to 2.25 Å. Those two atoms are 2.25 Å apart. Its largest moments, in μB, are 0.24 on Si and 0.13 on N.", "energy_eV": {"HSE06": -488.53}, "of_which_Kumagai_Oba_correction_eV": 0.069}, {"method": "HSE06", "charge": -2, "stable_for_fermi_levels_eV": [4.97, 5.47], "net_spin_μB": 0, "structure": "One Si lies between the sites, with 3 Si at 2.15 to 2.20 Å. One Si lies between the sites, with 3 Si at 2.15 to 2.20 Å. A 3-fold site of N is empty, 1.11 Å from the Si and 3.09 Å from the Si. A 3-fold site of N is empty, 3.10 Å from the Si and 1.11 Å from the Si. The two empty sites are 2.91 Å apart. Those two atoms are 2.88 Å apart.", "energy_eV": {"HSE06": -483.984}, "of_which_Kumagai_Oba_correction_eV": 0.524, "nearest_atoms": ["Si 0.55 -0.05 1.44", "Si 0.55 -0.05 -1.44", "Si -0.50 1.01 -3.00", "Si -0.50 1.01 3.00", "Si -0.47 1.27 0.00", "Si -0.37 -2.00 1.42", "Si -0.37 -2.00 -1.43", "N 0.36 -2.77 0.00"], "next_state_found": {"method": "HSE06", "higher_by_eV": {"HSE06": 0.27}, "net_spin_μB": 0, "structure": "One N lies between the sites, with 3 Si at 1.67 to 1.82 Å. One Si lies 0.34 Å from a 3-fold site of N, with 4 Si at 2.17 to 2.25 Å. One Si lies 0.39 Å from a 3-fold site of N, with 4 Si at 2.18 to 2.25 Å. A 3-fold site of N is empty, 1.19 Å from the N, 2.55 Å from the Si and 2.52 Å from the Si. Of the host's other atoms, these have drawn together: Si–Si from 3.05 to 2.34 Å."}}, {"method": "HSE06", "charge": -3, "stable_for_fermi_levels_eV": null, "net_spin_μB": 1, "structure": "One Si lies 0.84 Å from a 3-fold site of N, with 4 Si at 2.16 to 2.28 Å and 1 N at 2.60 Å. One Si lies between the sites, with 5 Si at 2.28 to 2.87 Å and 4 N at 2.67 to 2.92 Å. A 3-fold site of N is empty, 2.31 Å from the Si and 2.02 Å from the Si. Those two atoms are 2.28 Å apart. Of the host's other atoms, these have drawn together: Si–Si from 3.05 to 2.42 Å and Si–Si from 2.91 to 2.30 Å. Of the host's other atoms, these have drawn apart: Si–N from 1.74 to 2.52 Å. Its largest moments, in μB, are 0.43 on Si.", "energy_eV": {"HSE06": -478.068}, "of_which_Kumagai_Oba_correction_eV": 1.381}, {"method": "HSE06", "charge": -4, "stable_for_fermi_levels_eV": [5.47, 5.78], "net_spin_μB": 0, "structure": "One Si lies 0.51 Å from a 3-fold site of N, with 4 Si at 2.16 to 2.23 Å. One Si lies between the sites, with 5 Si at 2.23 to 2.72 Å and 2 N at 2.86 to 2.88 Å. A 3-fold site of N is empty, 2.49 Å from the Si and 2.49 Å from the Si. Those two atoms are 2.23 Å apart. Of the host's other atoms, these have drawn together: Si–Si from 3.05 to 2.36 Å and Si–N from 3.11 to 1.95 Å.", "energy_eV": {"HSE06": -473.035}, "of_which_Kumagai_Oba_correction_eV": 2.535, "nearest_atoms": ["Si -0.86 -0.53 -0.88", "Si 0.76 -0.92 0.61", "Si 0.67 1.63 1.48", "Si 0.91 1.94 -1.08", "Si -1.40 0.72 0.82", "Si -1.20 0.53 -2.73", "Si -1.14 -2.67 -1.14", "Si -1.02 -2.06 1.69", "N -0.43 -3.53 0.16", "N -1.80 -0.50 2.07"], "next_state_found": {"method": "HSE06", "higher_by_eV": {"HSE06": 0.31}, "net_spin_μB": 0, "structure": "One Si lies 0.83 Å from a 3-fold site of N, with 4 Si at 2.16 to 2.26 Å and 1 N at 2.64 Å. One Si lies between the sites, with 6 Si at 2.26 to 2.93 Å and 3 N at 2.72 to 2.87 Å. A 3-fold site of N is empty, 2.31 Å from the Si and 2.11 Å from the Si. Those two atoms are 2.26 Å apart. Of the host's other atoms, these have drawn together: Si–Si from 3.05 to 2.42 Å and Si–Si from 2.91 to 2.26 Å. Of the host's other atoms, these have drawn apart: Si–N from 1.74 to 2.59 Å."}}, {"method": "HSE06", "charge": -5, "stable_for_fermi_levels_eV": null, "net_spin_μB": 1, "structure": "One Si lies between the sites, with 5 Si at 2.20 to 2.60 Å. One Si lies between the sites, with 7 Si at 2.36 to 3.04 Å and 4 N at 2.78 to 2.95 Å. A 3-fold site of N is empty, 2.23 Å from the Si and 2.54 Å from the Si. A 3-fold site of N is empty, 1.07 Å from the Si and 3.29 Å from the Si. The two empty sites are 2.81 Å apart. Those two atoms are 2.41 Å apart. Of the host's other atoms, these have drawn together: Si–Si from 3.05 to 2.36 Å. Its largest moments, in μB, are 0.38 on Si and 0.11 on Si.", "energy_eV": {"HSE06": -467.209}, "of_which_Kumagai_Oba_correction_eV": 4.032}, {"method": "HSE06", "charge": -6, "stable_for_fermi_levels_eV": null, "net_spin_μB": 0, "structure": "One Si lies between the sites, with 5 Si at 2.22 to 2.54 Å and 1 N at 2.84 Å. One Si lies between the sites, with 6 Si at 2.34 to 2.87 Å and 5 N at 2.73 to 3.03 Å. A 3-fold site of N is empty, 2.25 Å from the Si and 2.72 Å from the Si. A 3-fold site of N is empty, 1.11 Å from the Si and 3.30 Å from the Si. The two empty sites are 2.81 Å apart. Those two atoms are 2.42 Å apart. Of the host's other atoms, these have drawn together: Si–Si from 3.05 to 2.39 Å and Si–N from 3.11 to 2.12 Å.", "energy_eV": {"HSE06": -460.936}, "of_which_Kumagai_Oba_correction_eV": 6.042}], "search": {"charges_tried": [-6, -5, -4, -3, -2, -1, 0, 1, 2, 3, 4], "r2SCAN_relaxations_in_the_small_cell": 619, "r2SCAN_relaxations_in_the_main_cell": 78, "HSE06_relaxations": 36}, "host_crystal": {"lattice": "relaxed in r²SCAN", "primitive_cell_Å": ["0.0000 0.0000 -2.9056", "3.8027 -6.5865 0.0000", "-7.6055 0.0000 0.0000"], "atoms_Å": ["Si -4.0126 -3.9121 -2.1792", "Si 0.2099 -2.6744 -0.7264", "Si 1.3817 -5.4311 -0.7264", "Si -5.1844 -1.1554 -2.1792", "Si -2.2112 -1.5190 -2.1792", "Si -1.5916 -5.0676 -0.7264", "N -3.8027 -2.1955 -2.1792", "N 0.0000 -4.3910 -0.7264", "N -2.4278 -4.6168 -2.1792", "N -1.3750 -1.9697 -0.7264", "N -4.8211 -4.4109 -0.7264", "N 1.0184 -2.1756 -2.1792", "N 1.4094 -6.3806 -2.1792", "N -5.2121 -0.2059 -0.7264"], "static_permittivity_in_r2SCAN_xx_yy_zz": [7.7, 7.7, 7.7], "supercells": {"small": {"atoms": 84, "nearest_image_Å": 9.6}, "main": {"atoms": 168, "nearest_image_Å": 13.2, "matrix": [[0, 2, 1], [0, 1, -1], [-4, -1, 0]], "k_point": [0.105, -0.188, -0.292]}, "large": {"atoms": 336, "nearest_image_Å": 16.3}}}, "notes_on_the_results": {"notes_with_values_in_HSE06_unless_they_name_another_method": ["Si_N–Si_N(-4) moves, in r²SCAN, by -0.20 eV in the large cell, so its energy isn't converged with the size.", "Si_N–Si_N(-4) has more electrons than such parts usually hold, near the conduction band, so some may be the host's own.", "Si_N–Si_N(-4) has a charge correction of 2.5 eV, so its energy is less sure.", "Si_N–Si_N(-4) fits a point charge poorly, so its correction may be off by 0.2 eV, by a rough estimate.", "As the cell gives it, Si_N would also take the charge -3 within 0.3 eV of the conduction band. That isn't counted, as those electrons may be the host's own, and so may those of any level as near to that band.", "Si_N(-5) has a state in which atoms of the host have left their sites to take the further electrons, which isn't counted. It would lie under the more positive charges for a Fermi level above 5.75 eV.", "Si_N(+3) has a state in which atoms of the host have joined or left their sites to take the further holes, which isn't counted. It would lie under the less positive charges for a Fermi level below 0.23 eV."]}, "run_times": ["search of many r²SCAN relaxations, four at a time, in the small cell, 13 runs (84 atoms): 503 to 1,141 s each on 16 vCPUs (AMD EPYC).", "r²SCAN relaxation, in the main cell, 79 runs: 36 to 392 s each on 8 vCPUs (AMD EPYC, Intel Xeon).", "HSE06 band edges, in the primitive cell (14 atoms): 13 s on 32 vCPUs (AMD EPYC).", "r²SCAN band edges, in the primitive cell, 2 runs (14 atoms): 4 to 16 s each on 32 vCPUs (AMD EPYC).", "HSE06 relaxation, in the main cell, 37 runs: 5 to 19 s each on one H100.", "r²SCAN relaxation, in the large cell: 35 s on 32 vCPUs (AMD EPYC).", "r²SCAN relaxation, in the large cell, 5 runs: 5 to 9 s each on one H100.", "PBE0 relaxation, in the main cell, 6 runs: 5 to 7 s each on one H100.", "PBE0 band edges, in the primitive cell (14 atoms): 11 s on 32 vCPUs (AMD EPYC)."]}